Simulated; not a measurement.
{"formula": "BaMoO3", "space_group": "P4/mmm", "property": "core-level binding energy in X-ray photoemission", "of": {"line": "Ba 3d5/2"}, "method": {"name": "HSE06 without the valence electrons' spin–orbit coupling, with a core electron lifted to the Fermi level on one atom in a supercell of 40 atoms, and the valence electrons relaxed (ΔSCF)", "program": "dft", "known_error": "In our tests without moments, this calculation in HSE06 put 15 measured lines of elements past Ti too low by 0.4 to 2.8 eV, and in our runs it put the 3d lines of Ba and Cs about 5 eV below estimates that add r²SCAN's shift to the metal's measured line, so only differences between one element's crystals should be set against measurements."}, "notes": ["The spins were started in the crystal's antiferromagnetic order, but without its U.", "The energies are the calculation's own, with no measured line to set their scale. In the supercell, the DFT code's search for a lower state of the electrons was off. Satellites, vibrations and surfaces are left out.", "The remaining notes are on the crystal's structure and ground state.", "r²SCAN+U can choose the wrong magnetic order, or give one to a crystal that really has none.", "With a U, an order of the d orbitals can distort a crystal far more than it really does."], "caution": "Some of these results are doubtful; see the notes after them.", "values": {"binding_energy_from_the_fermi_level_eV": null, "counted_from": "the Fermi level"}, "structure": {"cell": {"a": 4.135, "c": 3.965}, "sites": [["Ba", "1a", 0, 0, 0], ["Mo", "1d", 0.5, 0.5, 0.5], ["O", "1c", 0.5, 0.5, 0], ["O", "2e", 0, 0.5, 0.5]], "relaxed_in": "r²SCAN+U (U = 2.7 eV on Mo)", "starting_structure": "a calculated one from the Materials Project"}, "ground_state": {"method": "r²SCAN+U", "program": "dft", "energy_above_hull_meV_per_atom": 20, "magnetic_order": "antiferromagnetic"}, "notes_on_the_results": {"notes": ["A magnetic oxide or halide that has no gap here may be a false metal, whose orbitals can rearrange throughout the supercell once the hole lowers the symmetry, and so make the hole too cheap. A check of that in a cell of another size gave no result, so these numbers aren't counted as this crystal's values.", "These are the figures that aren't counted. Ba 775.34 eV.", "The remaining notes are on the crystal's structure and ground state.", "The crystal's relaxation began in space group Pm-3m with 5 atoms in the primitive cell, and didn't keep that symmetry.", "The crystal lies 20 meV per atom above another structure of this formula, one built by analogy with a form of SrMoO₃, in space group P4/mmm too but with its atoms arranged differently.", "Against the structure on which the magnetic orders were first compared, the lowest one's relaxation strains the crystal by up to 3.0%.", "The Mo ions lie on a symmetry axis and, by a rough count from the net moment, may have their d level partly filled. Uniform strains that split it led to no clearly lower state, but only parallel spins, which gained nothing by it, were started from a Jahn–Teller distortion that alternates from ion to ion. So r²SCAN+U could have missed a gap that needs such a distortion, or an order of the orbitals or charges.", "The crystal comes out as a metal with its U, which suits insulators: a U favours moments, and an order of charges or orbitals that would open a gap can be missed."]}, "run_times": {"this_property": ["HSE06 single point (10 atoms, 300 k-points, spin-polarised): 4.6 min on 16 vCPUs (AMD EPYC).", "HSE06 ΔSCF core-level binding energy from a ground state and a core-hole run (40 atoms, 75 k-points, spin-polarised): 53 min on 32 vCPUs (AMD EPYC).", "HSE06 ΔSCF core-level binding energy from a ground state and a core-hole run (20 atoms, 5×5×5 k-mesh, spin-polarised): 17 min on 16 vCPUs (AMD EPYC).", "r²SCAN+U single point (10 atoms, 300 k-points, spin-polarised): 12 s on 4 vCPUs (AMD EPYC).", "r²SCAN single point (10 atoms, 300 k-points, spin-polarised): 29 s on 4 vCPUs (AMD EPYC).", "r²SCAN ΔSCF core-level binding energy from a ground state and a core-hole run (40 atoms, 75 k-points, spin-polarised): 2.4 min on 16 vCPUs (AMD EPYC).", "Together these used 35 vCPU-hours."]}}